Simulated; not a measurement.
{"step": "Ta(HCl)NCl* → TaNCl* + HCl*", "face": "ε-TaN(10-11)", "about": "Part of a network of reactions for the thermal atomic layer deposition of TaN on itself. The slab was cut from the crystal at rev-vdW-DF2's lattice (a = 5.210, c = 2.913 Å), and is 9.2 Å thick, with its lowest 58% of atoms held and N outermost. In rev-vdW-DF2 it had the lowest surface energy of 12 endings with the film's own formula, of 4 low-index faces that aren't polar, each in its smallest cell. In rev-vdW-DF2's tests of this slab with Cl, CO and an adatom, a finer k-mesh than the energies' moved an energy of adsorption by up to 0.02 eV (0.7%), a wider cell (where the site was the same) by 0.006 eV (0.3%), and more held layers by 0.03 eV (1.1%), where the percentages are of those energies' mean size. Vibrations are taken on a rigid slab, so by the reduced mass the stretch of a bond to one of its N, other than H's, can be a quarter or more too low. The film is taken to be this form of the crystal, though it may grow in another, or be amorphous.", "method": "Plane-wave PAW DFT in our DFT code. rev-vdW-DF2 made the structures and vibrations, from starts that learned potentials proposed, and r²SCAN+rVV10, optB88-vdW and RPBE are single points on those structures. optB88-vdW is close kin to rev-vdW-DF2, so their agreement shows little, and RPBE has no dispersion, so it binds large fragments too weakly. A star marks what is adsorbed. Each fragment is alone in its cell on a clean face, where a film that grows is crowded and rough. Energies are electronic, with no zero-point energy unless they say so. The slab is Ta48N48, with its lowest 56 atoms held, in a cell of 1.12 nm² by 27.5 Å, with a dipole correction. Its k-mesh is 2×2 shifted for structures and 3×3 shifted for energies, which are extrapolated from a Gaussian smearing of 0.2 eV. Each energy had a search for lower electronic states. rev-vdW-DF2's also tested for a magnet, and the other methods have spin only where it found one. Wavenumbers are with the slab held still, so by the reduced mass the stretch of a bond to one of its atoms is too low, by up to about half where that atom is much the lighter. Reactants and products are each at their lowest found, and apart, from runs that aren't among those timed here. Atoms count as bonded within 1.22 times the sum of their covalent radii plus 0.1 Å, and hollows of different stacking aren't told apart.", "search": "The learned potential PET-MAD began 18 scans and 40 guesses with the bonds half made, and refined the lowest, which it also tried at 24 other places. Another learned potential climbed from 32 copies of the lowest tops. DFT tried 3 of the lowest paths, and a lower one may exist. Moves between sites and conformers are taken to be faster than the step. One calculator jumped between all these structures, which is the likely cause of any warning on its trajectory's energy.", "known_errors": ["Against 15 barriers of small molecules on Ru, Rh, Ir and NiAl, derived from measurements (three are those of functionals that match molecular beams, one of them RPBE), the mean absolute error was 0.41 eV (46% of the mean size) in rev-vdW-DF2, 0.50 (55%) in r²SCAN+rVV10, 0.35 (39%) in optB88-vdW and 0.16 (18%) in RPBE. On average rev-vdW-DF2 put the 7 from the gas 0.56 eV (77%) too low, the 5 splittings on the surface 0.29 eV (31%) too low and the 3 recombinations 0.28 eV (22%) too high. In rev-vdW-DF2, 29 differences between them of over 0.2 eV (0.87 on average) were 58% off, and 86% had the right sign. So rev-vdW-DF2 missed our pass mark (0.2 eV and 25%, with differences under 50% off and 85% right in sign). RPBE met it. Trends between faces are barely tested. No measured case had a halogen, a precursor or a large ligand, or was on Mo or a silicide.", "In all 26 whole reactions that were checked against tabulated enthalpies (of metal halides, carbonyls and RuO₄), all four methods put the way from the gaseous precursor to the film too far uphill, by a mean 1.6 to 1.9 eV a molecule (47% to 57% of the mean size). Their spread doesn't show this error, and how it's shared among the steps is unknown.", "A random 162 steps were searched again on PET-MAD alone, about three times as hard and from another seed. In rev-vdW-DF2 its top was over 0.1 eV lower (about 14% of a typical barrier) in 24, and that much higher in 11. Only 10 of the lower ones were converged saddles that lead to the products, and those were at most 0.5 eV lower.", "As a test of the program alone, VASP made r²SCAN+rVV10 single points on the same structures for 1099 steps of smaller fragments without spin. Its barriers differed from our DFT code's by a mean 0.004 eV (0.6% of their mean size), and by at most 0.03."], "outcome": "The top is a saddle that was converged on DFT's forces, with a negative curvature along its mode. DFT relaxations from its two sides gave the structures before and after it. Those could stop at 0.05 eV/Å, so either may be a shelf and no true minimum.", "top_above_the_reactants_eV": {"r²SCAN+rVV10": 0.4, "optB88-vdW": 0.34, "RPBE": 0.15}, "rates": {"about": "By transition-state theory, at kT/h over the highest in free energy of the top and the two sides, with no tunnelling, diffusion or count of equivalent paths. Where two fragments meet, a constant is per site, and is to be multiplied by both coverages. The adsorbate's atoms vibrate harmonically on a rigid slab, with imaginary modes and those under 50 cm⁻¹ raised to that, which understates the entropy of what is loosely bound.", "°C": [200, 300, 400], "forward": {"rev-vdW-DF2_zero_point_change_to_the_top_eV": -0.02, "rev-vdW-DF2_prefactor_over_the_top_at_300_°C_per_s": "1.0e+13", "log10_rate_constant_per_s": {"rev-vdW-DF2": [9.4, 10.0, 10.5], "r²SCAN+rVV10": [8.9, 9.7, 10.2], "optB88-vdW": [9.6, 10.2, 10.7], "RPBE": [11.6, 11.9, 12.1], "range": [2.7, 2.2, 1.9], "range_without_RPBE": [0.7, 0.5, 0.5]}}}, "in_rev-vdW-DF2": {"apart": {"Ta(HCl)NCl*": "Ta to 2 N and 4 Ta; Cl to 1 Ta; N to 2 Ta", "TaNCl*": "Ta to 2 N and 4 Ta; N to 2 Ta"}, "along_the_path": {"before": {"eV_against_the_top_on_the_structures_mesh": -0.35, "parting_Ta1–Cl2_Å": 2.66, "bonded": "Ta to 2 N and 4 Ta; Cl to 1 Ta; N to 2 Ta"}, "top": {"eV_against_the_top_on_the_structures_mesh": 0.0, "parting_Ta1–Cl2_Å": 3.16, "bonded": "Ta to 2 N and 4 Ta; N to 2 Ta"}, "after": {"eV_against_the_top_on_the_structures_mesh": -0.77, "parting_Ta1–Cl2_Å": 4.1, "bonded": "Ta to 2 N and 4 Ta; Cl to 1 Ta; N to 2 Ta"}}, "at_the_top": {"bonds_to_the_slab_Å": {"Ta1–N(s)": [2.04, 2.13], "Ta1–Ta(s)": [2.75, 3.12, 3.29, 3.29], "N5–Ta(s)": [2.07, 2.14]}, "own_bonds_Å": {"Cl2–H3": 1.3, "Ta1–Cl4": 2.37, "Ta1–N5": 1.97}, "bader_charge_e": -0.26, "bader_charges_e": {"Ta1": 1.81, "Cl2": -0.32, "H3": 0.32, "Cl4": -0.64, "N5": -1.43}, "work_function_eV": {"clean": 4.28, "with_it": 4.36}, "d_band_centre_of_the_bonded_atoms_when_clean_eV": 0.92, "largest_move_of_a_slab_atom_Å": 0.15, "wavenumbers_cm-1": "46i 22 40 53 102 113 141 168 213 257 314 342 485 680 2678", "structure_Å": "Ta1 0.00 0.00 1.05; Cl2 -1.99 -0.97 3.31; H3 -0.90 -0.71 3.97; Cl4 1.16 0.22 3.11; N5 -1.53 1.13 0.53; Ta(s) -1.43 0.01 -1.30; Ta(s) 0.54 2.62 -0.87; Ta(s) 0.58 -2.60 -0.87; N(s) 0.61 0.56 -0.91; Ta(s) 2.71 -0.01 -0.49; N(s) -0.92 -1.58 0.14; Ta(s) -2.55 2.62 -0.49"}}, "notes": ["HCl* has no energy, as it relaxed to Cl* + H*."], "run_times": ["a search for a fragment's poses with the learned potential PET-MAD (101 atoms): 543 s on 16 vCPUs (AMD EPYC).", "a search for a step's saddles with the learned potential PET-MAD (101 atoms): 2,765 s on 16 vCPUs (AMD EPYC).", "rev-vdW-DF2 search for a saddle and its ends in our DFT code, with the learned potential PET-MAD choosing the steps, 2 runs (101 atoms): 1,486 to 2,523 s each on 16 vCPUs (AMD EPYC).", "rev-vdW-DF2 relaxation of a slab in our DFT code (96 atoms): 72 s on 16 vCPUs (AMD EPYC).", "rev-vdW-DF2 single point on a slab in our DFT code, with a search for lower electronic states, 3 runs (96 to 101 atoms): 88 to 674 s each on 16 vCPUs (AMD EPYC, Intel Xeon).", "r²SCAN+rVV10 single point on a slab in our DFT code, with a search for lower electronic states, 2 runs (96 to 101 atoms): 280 to 763 s each on 16 vCPUs (AMD EPYC, Intel Xeon).", "optB88-vdW single point on a slab in our DFT code, with a search for lower electronic states, 2 runs (96 to 101 atoms): 115 to 127 s each on 16 vCPUs (AMD EPYC, Intel Xeon).", "RPBE single point on a slab in our DFT code, with a search for lower electronic states, 2 runs (96 to 101 atoms): 82 to 103 s each on 16 vCPUs (AMD EPYC, Intel Xeon).", "searches for saddles and their ends with a learned potential, and not DFT (101 atoms): 29 s on one shared H100.", "rev-vdW-DF2 force constants of an adsorbate by finite differences in our DFT code (101 atoms): 884 s on 16 vCPUs (AMD EPYC)."]}